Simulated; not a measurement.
{"formula": "Ba3Zn3Ge2", "space_group": "Cmcm", "property": "optical response and colour of a metal", "method": {"name": "r²SCAN", "program": "dft", "known_error": "In our tests on 21 metals, its reflectance near 633 nm missed the measured one by 4 percentage points in the median, but by 19 to 28 in copper, TiN and AuAl₂, and in an earlier test by 38 in VN."}, "notes": ["The spectrum is that of independent particles, without local fields or spin–orbit coupling. The free electrons' damping isn't calculated, but taken as 0.1 eV. The transitions between bands are smeared by 0.1 eV, and their lifetimes, which would smooth peaks and dips, are left out.", "A reflectance is a flat surface's at normal incidence, and the colour is that of its mirror reflection in daylight. They and ε are means over polarisations. The film is free-standing and has that mean ε, and the sunlight is AM1.5G. The sphere is far smaller than the wavelength, and a value for a range is a mean over photon energy. The dip is the lowest clear local minimum from 390 to 750 nm, and its place is only rough.", "The lowest plasmon is taken as the first energy at which ε₁ rises through zero with an ε₂ under 2, or under 5 if that zero is sharp. The strongest peak of energy loss can lie far higher. Over 8 eV ε₁ often grazes zero, so the plasmon can be many eV wide, and another zero could have counted. Its energy hasn't been tested against measurement."], "values": {"unscreened_plasma_energy_of_free_electrons_eV": 1.77, "least_unscreened_plasma_energy_over_polarisations_eV": 1.29, "polarisation_of_plasmon_and_onset": "along a", "lowest_plasmon_eV": 10.12, "interband_onset_eV": null, "reflectance_percent": {"450 nm": 43, "550 nm": 43, "633 nm": 47, "650 nm": 48}, "permittivity_at_633_nm": {"ε1": 1.5, "ε2": 15}, "dip_in_reflectance": {"wavelength_nm": 390, "reflectance_percent": 38}, "interband_ε2": {"0.5 eV": 21, "0.75 eV": 20, "1 eV": 18, "1.25 eV": 17, "1.5 eV": 19, "2 eV": 15, "3 eV": 9.3, "5 eV": 5.7}, "colour_CIELAB": {"L*": 72, "a*": 3, "b*": 1, "C*": 3}, "sunlight_absorbed_by_an_opaque_piece_percent": 54, "daylight_through_a_10_nm_film_percent": 34, "width_of_hyperbolic_range_eV": 0.0, "absorption_of_a_small_sphere_in_water_um2_per_um3": {"400 to 700 nm": 19, "700 to 1350 nm": 5.7}, "mean_interband_ε2_from_800_to_2500_nm": 19}, "structure": {"cell": {"a": 4.404, "b": 12.559, "c": 17.175}, "sites": [["Ba", "4c", 0, 0.0492, 0.25], ["Ba", "8f", 0, 0.3466, 0.0908], ["Zn", "4c", 0, 0.7575, 0.25], ["Zn", "8f", 0, 0.0697, 0.0563], ["Ge", "8f", 0, 0.3637, 0.6128]], "relaxed_in": "r²SCAN", "starting_structure": "a calculated one from the Alexandria database"}, "ground_state": {"method": "r²SCAN", "program": "dft", "energy_above_hull_meV_per_atom": 73, "magnetic_order": "none"}, "notes_on_the_results": {"notes": ["The free electrons' plasma energy is 1.77 eV (2.1 along a, 1.3 along b and 1.8 along c). The plasmon is given for light polarised along a, where the crystal conducts best. That polarisation's ε₁ first rises through zero at 0.38 eV, but with an ε₂ of 30 that is too damped to count as a plasmon. The lowest zero that is sharp, or has little loss, is the plasmon at 10.12 eV.", "For light polarised along a, the ε₂ of the transitions between bands is already over 1 at 0.3 eV, the lowest energy that is looked at, so no onset is given. A clear window, in which it stays under 1 just above the plasmon, is looked for only where the plasmon lies under 5 eV.", "At 633 nm, by axis, ε is −0.95 + 18i along a, 2.4 + 14i along b and 3.1 + 14i along c. Depending on the polarisation, it reflects 53% along a, 45% along b and 45% along c, a contrast of 8 points.", "The absorption of a small sphere of it in water has no strong, clear peak between 0.5 and 5 eV, but rises to 85 μm² per μm³ by 5 eV. The sphere's plasmon needs ε₁ near −3.5 and a small ε₂.", "From 3.23 eV to 4.81 eV, ε₁ is negative for one polarisation and positive for another, and that is the widest of several such stretches. But to count as hyperbolic it has to be larger in size than ε₂ in both, and no such range is 0.05 eV wide. Within that stretch it comes nearest at 3.79 eV, where ε is −3.7 + 8.8i along a, 3.0 + 7.0i along b and −2.1 + 9.3i along c."]}, "run_times": {"this_property": ["r²SCAN single point with independent-particle optics (16 atoms, 180 k-points, 254 bands, k·p interpolation between the k-points): 96 s on 16 vCPUs (AMD EPYC)."]}}